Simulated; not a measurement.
{"title": "H₂S(g) → SH* + H*, at neighbouring atoms of two dimers in one row (bare Si and bare Si) on Si(001)-2×1", "sort": "dissociative adsorption", "process": "epitaxy on Si from the vapour, or its doping, pretreatment or contamination", "equation": "H₂S(g) → SH* + H*", "surface": "Si(001)-2×1: rows of dimers, eight to a cell. It is clean. The site is neighbouring atoms of two dimers in one row (Si and Si), which are bare. In the equation, * marks a group on the surface.", "molecules": ["hydrogen sulfide"], "series": [{"series": "dissociative adsorption, as the reaction changes (crystal: Si; face: (001)-2×1; cover of the other sites: none; at neighbouring atoms of two dimers in one row (bare Si and bare Si))", "what_changes": "the reaction", "here": "H₂S(g) → SH* + H*"}, {"series": "dissociative adsorption, as the site changes (reaction: H₂S(g) → SH* + H*; crystal: Si; face: (001)-2×1; cover of the other sites: none)", "what_changes": "the site", "here": "at neighbouring atoms of two dimers in one row (bare Si and bare Si)"}, {"series": "dissociative adsorption, as the crystal changes (reaction: H₂S(g) → SH* + H*; face: (001)-2×1; cover of the other sites: none; site: neighbouring atoms of two dimers in one row)", "what_changes": "the crystal", "here": "Si, at neighbouring atoms of two dimers in one row (bare Si and bare Si)"}, {"series": "dissociative adsorption, as the cover of the other sites changes (reaction: H₂S(g) → SH* + H*; crystal: Si; face: (001)-2×1; at neighbouring atoms of two dimers in one row (bare Si and bare Si))", "what_changes": "the cover of the other sites", "here": "none"}], "method": {"slab": "The slab has 7 atomic layers, and was built at the bulk's r²SCAN+rVV10 lattice constants. Its lowest two layers are held, as is the underside's ending of H. The top's reconstruction and cover were chosen, and weren't tested against others. For this record DFT relaxed all but the 64 held atoms of the slab's 144 (Si₁₁₂H₃₂), in a periodic cell of 15.37 by 15.37 Å at 90° (2.36 nm²) that is 25 Å high.", "dft": "Plane-wave PAW DFT in our DFT code, with a cutoff of 510 eV (around which the plane waves fade out), the single k-point (0.25, 0.25), Gaussian smearing of 0.02 eV and a dipole correction. Each gas is one molecule in a box, at the same cutoff. Structures were converged on r²SCAN+rVV10's own forces, to 0.03 eV/Å unless a doubt says otherwise, by our optimiser, in which a learned potential only chooses the next point. Each energy is then a single point with a search for lower electronic states, magnetic ones included. The values in HSE06-D3(BJ), rev-vdW-DF2 and RPBE are such single points on r²SCAN+rVV10's structures, and not those methods' own minima or saddles. RPBE has no dispersion term, so can put a state that dispersion binds, as it does a large adsorbed molecule, far too high.", "search": "Paths were searched with the potential PET-MAD (PET-MAD-S 1.6, learned from r²SCAN without spin), with D3(BJ) added. From 2 choices of reacting atoms it relaxed 100 poses with the bonds half made, tried to climb from 8 of them to saddles, and drove the bonds from 10 other starts, and found 8 paths, repeats included. 2 of the lowest paths were then tried in DFT. The record gives one that runs downhill from the gas if there is one, and otherwise the lowest, preferring those without side reactions. A lower path, or another reaction altogether, may exist. Any barrier between the gas and the path's start wasn't searched for in DFT.", "zero_point_terms": "They are harmonic, from the vibrations of 10 atoms at and around the reacting bonds, with all the others held. Each is for r²SCAN+rVV10's own states, and needn't suit a method whose value is between others.", "warnings": "The optimiser's points go through the program's interface for dynamics, which can warn of a trajectory's energy whenever the search jumps to an unrelated structure. A real change of electronic state at a given structure shows against its single point, and is then listed as a doubt."}, "known_errors": ["This sort of step missed our check against measurements. Against 3 measured activation energies of hydrides' and HCl's sticking on Si(001) and Ge(001), with zero-point terms added and the lowest of our mechanisms for each, r²SCAN+rVV10 was off by 0.33 eV on average (98% of their mean size), and too low in each. On the same structures the error was 0.26 eV (77%) in HSE06-D3(BJ), 0.21 eV (62%) in rev-vdW-DF2, 0.19 eV (57%) in RPBE. An apparent activation energy of sticking is only a rough measure of the saddle's energy from the gas.", "In 94 random steps of this kind, a second search with two to four times the tries found a path more than 0.1 eV lower, or one with no barrier, in 6, where barriers averaged 1.0 eV. Six slower ones hadn't ended, and neither search can find a mechanism that wasn't among its routes.", "On our structures, mostly of non-metals, VASP's single points repeated 133 of r²SCAN+rVV10's barriers to 0.008 eV on average (1% of their mean size), and 159 reaction energies to 0.012 eV (1%). A finer k-mesh moved such values by under 0.01 eV on average (under 1%), and by 0.17 eV at most.", "Energies are electronic ones, extrapolated to no smearing, with no zero-point, thermal or entropy terms and no spin–orbit coupling. They hold for this slab and coverage, and the slab's size wasn't varied for this case."], "reacting_bonds": {"site_and_mechanism": "SH goes to a surface Si atom and H to the other", "bonds_to_form": ["S145–Si11", "H146–Si15"], "bonds_to_break": ["S145–H146"]}, "outcome": "No barrier was found along this path. DFT followed it downhill to the reacted state. It starts 0.03 eV below the reactants apart, with the gas's nearest atom 4.1 Å from one of the surface's. The gas can also stay whole, as the adsorbed complex, and the barrier from that is unknown.", "values": [{"quantity": "barrier from the path's start to its end", "definition": "No saddle was found, in r²SCAN+rVV10. The other methods didn't test that.", "eV": {"r²SCAN+rVV10": 0.0}}, {"quantity": "adsorption energy", "definition": "The energy of the adsorbed complex less that of the reactants apart. It's negative where the gas binds. In that state Si11–S145 formed already, though none of the step's bonds has parted. Only places near the reacting sites were searched.", "eV": {"r²SCAN+rVV10": -1.01, "HSE06-D3(BJ)": -1.09, "rev-vdW-DF2": -0.92, "RPBE": -0.49}, "agreement": "The slab's 3 methods with dispersion agree on the sign, and span 0.17 eV, or 17% of r²SCAN+rVV10's value. RPBE, without dispersion, has the same sign as r²SCAN+rVV10.", "zero_point_term_to_add_eV": {"r²SCAN+rVV10": 0.09}}, {"quantity": "reaction energy", "definition": "The energy of the path's end less that of the reactants apart. It's negative where the step releases energy. The product is the minimum in which this path ends, and may not be the lowest.", "eV": {"r²SCAN+rVV10": -2.5, "HSE06-D3(BJ)": -2.43, "rev-vdW-DF2": -2.07, "RPBE": -1.72}, "agreement": "The slab's 3 methods with dispersion agree on the sign, and span 0.43 eV, or 17% of r²SCAN+rVV10's value. RPBE, without dispersion, has the same sign as r²SCAN+rVV10.", "zero_point_term_to_add_eV": {"r²SCAN+rVV10": 0.08}}], "notes": ["HSE06-D3(BJ)'s values are less sure, since the program warned of the surface before the step, the path's end and the adsorbed complex (dispersion reference change)."], "states": {"about": "All of these are r²SCAN+rVV10's, unless a key names another method. An atom's number is its place in the cell, and a bonded neighbour is any atom within about 1.3 times the sum of the covalent radii, which at a saddle can be a mere contact. Energies count from the surface before the step, with any arriving gas far away. Stiff vibrations are the harmonic ones above 1300 cm⁻¹, of the atoms around the reacting bonds alone. Bader's charges are left out where their basins were doubtful, and on a slab with covalent bonds between like atoms, where their signs can mislead. Löwdin's are on another scale, and are too positive by the electrons that their orbitals miss, as their mean shows. Atoms' moments are Hirshfeld's. A slab's gap and edges are those of the whole thin slab at its k-points, surface states and underside included, so they aren't the material's own. Those points omit Γ, so they can overstate even the slab's gap, and serve only to compare states. Where a molecule has no bound empty level, its LUMO is a state of its box. The dipole is the whole cell's, and is positive where its positive end is on top.", "in_order": [{"state": "the surface before the step", "is": "a minimum", "bonded_neighbours_Å": {"Si11": "Si12 2.34, Si23 2.39, Si27 2.39", "Si15": "Si27 2.33, Si31 2.33, Si16 2.34"}, "loewdin_charges_e": {"Si11": -0.12, "Si15": 0.24, "mean of all atoms": 0.04}, "gap_eV": {"r²SCAN+rVV10": 0.58, "HSE06-D3(BJ)": 0.96}, "band_edges_from_the_vacuum_eV": {"r²SCAN+rVV10": {"highest_filled": -5.34, "lowest_empty": -4.76}, "HSE06-D3(BJ)": {"highest_filled": -5.51, "lowest_empty": -4.55}}, "dipole_e_Å": -0.33}, {"state": "the arriving gas", "is": "a molecule of H₂S", "lengths_Å": {"S145–H146": 1.34}, "stiff_vibrations_per_cm": [2704, 2718], "bonded_neighbours_Å": {"S145": "H146 1.34, H147 1.34", "H146": "S145 1.34"}, "loewdin_charges_e": {"S145": -0.18, "H146": 0.17, "mean of all atoms": 0.05}, "homo_lumo_gap_eV": {"r²SCAN+rVV10": 6.17, "HSE06-D3(BJ)": 6.45}}, {"state": "the adsorbed complex", "is": "a minimum off the path, the lowest that was found with the gas whole, which may lie at another site", "energy_eV": -1.01, "lengths_Å": {"S145–H146": 1.37, "S145–Si11": 2.37, "H146–Si11": 2.78}, "stiff_vibrations_per_cm": [2330, 2490], "bonded_neighbours_Å": {"Si11": "Si27 2.35, Si23 2.36, Si12 2.42, S145 2.37", "S145": "H147 1.36, H146 1.37, Si11 2.37", "H146": "S145 1.37"}, "loewdin_charges_e": {"Si11": 0.19, "S145": 0.17, "H146": 0.17, "mean of all atoms": 0.04}, "gap_eV": {"r²SCAN+rVV10": 0.6, "HSE06-D3(BJ)": 0.98}, "dipole_e_Å": -0.01}, {"state": "the path's start", "is": "no minimum, but the point from which DFT's free relaxation began, as the potential's search placed it", "energy_eV": -0.03, "lengths_Å": {"S145–Si11": 4.06, "H146–Si15": 4.97, "S145–H146": 1.34}}, {"state": "the path's end", "is": "a minimum", "energy_eV": -2.5, "lengths_Å": {"S145–Si11": 2.15, "H146–Si15": 1.49, "S145–H146": 3.76}, "stiff_vibrations_per_cm": [2170, 2657], "bonded_neighbours_Å": {"Si11": "S145 2.15, Si23 2.36, Si27 2.36, Si12 2.40", "Si15": "H146 1.49, Si27 2.36, Si31 2.36, Si16 2.40", "S145": "H147 1.35, Si11 2.15", "H146": "Si15 1.49"}, "loewdin_charges_e": {"Si11": 0.28, "Si15": 0.17, "S145": -0.21, "H146": -0.03, "mean of all atoms": 0.04}, "moments_muB": {"cell": 0.0, "Si16": -0.56, "Si12": 0.56}, "gap_eV": {"r²SCAN+rVV10": 0.6, "HSE06-D3(BJ)": 0.96}, "dipole_e_Å": -0.23}]}, "structures": {"about": "Positions in Å of the reacting groups and the atoms that hold them, with the vacuum along +z. The slab is periodic in its plane, so two bonded atoms may be printed a cell apart. The minima and saddles are r²SCAN+rVV10's.", "the path's start": "Si11 8.73 7.72 14.60; Si12 10.96 7.65 15.25; Si15 8.27 11.57 15.23; Si16 10.47 11.49 14.53; Si23 7.77 5.77 13.76; Si27 7.78 9.71 13.83; Si31 7.81 13.45 13.83; S145 6.90 7.65 18.22; H146 7.54 8.47 19.06; H147 7.23 6.57 18.95", "the path's end": "Si11 8.42 7.69 14.98; Si12 10.81 7.66 14.91; Si15 8.37 11.54 14.99; Si16 10.77 11.52 14.95; Si23 7.78 5.79 13.74; Si27 7.78 9.62 13.77; Si31 7.81 13.51 13.81; S145 7.51 7.82 16.92; H146 7.86 11.53 16.39; H147 8.06 6.69 17.40"}, "run_times": ["relaxations with the learned potential PET-MAD and D3(BJ) (144 atoms): 34 s on 8 vCPUs (AMD EPYC).", "r²SCAN+rVV10 relaxation in our DFT code, with the learned potential PET-MAD choosing the steps, 6 runs (144 to 147 atoms): 44 to 250 s each on 16 vCPUs (AMD EPYC, AMD EPYC 9755, Intel Xeon).", "r²SCAN+rVV10 single point in our DFT code, with a search for lower electronic states, 10 runs (144 to 147 atoms): 110 to 597 s each on 16 vCPUs (AMD EPYC, Intel Xeon, Intel Xeon 6975P-C).", "search for the step's paths with the learned potential PET-MAD and D3(BJ) (147 atoms): 1,776 s on 16 vCPUs (AMD EPYC).", "r²SCAN+rVV10 relaxation of a molecule in our DFT code, with the learned potential PET-MAD choosing the steps (3 atoms): 16 s on 8 vCPUs (AMD EPYC).", "r²SCAN+rVV10 single point of a molecule in our DFT code, with a search for lower electronic states (3 atoms): 17 s on 8 vCPUs (AMD EPYC).", "r²SCAN+rVV10 search for saddles and their ends in our DFT code, with the learned potential PET-MAD choosing the steps, 2 runs (147 atoms): 3,114 to 6,900 s each on 16 vCPUs (Intel Xeon).", "rev-vdW-DF2 single point of a molecule in our DFT code, with a search for lower electronic states (3 atoms): 11 s on 8 vCPUs (AMD EPYC).", "RPBE single point of a molecule in our DFT code, with a search for lower electronic states (3 atoms): 8 s on 8 vCPUs (AMD EPYC).", "HSE06-D3(BJ) single point of a molecule in our DFT code, with a search for lower electronic states (3 atoms): 14 s on 8 vCPUs (AMD EPYC).", "rev-vdW-DF2 single point in our DFT code, with a search for lower electronic states (144 atoms): 54 s on 16 vCPUs (AMD EPYC).", "RPBE single point in our DFT code, with a search for lower electronic states (144 atoms): 43 s on 16 vCPUs (AMD EPYC).", "HSE06-D3(BJ) single point in our DFT code, with a search for lower electronic states (144 atoms): 22 s on one H200.", "rev-vdW-DF2 single points on 2 structures in our DFT code, with a search for lower electronic states (147 atoms): 206 s on 16 vCPUs (AMD EPYC).", "RPBE single points on 2 structures in our DFT code, with a search for lower electronic states (147 atoms): 188 s on 16 vCPUs (AMD EPYC).", "HSE06-D3(BJ) single points on 2 structures in our DFT code, with a search for lower electronic states (147 atoms): 39 s on one H100.", "r²SCAN+rVV10 force constants by finite differences in our DFT code, 3 runs (144 to 147 atoms): 349 to 3,936 s each on 16 vCPUs (AMD EPYC, Intel Xeon).", "r²SCAN+rVV10 force constants by finite differences in our DFT code (3 atoms): 31 s on 8 vCPUs (AMD EPYC)."]}